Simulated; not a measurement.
{"formula": "Sc6C2SeS3", "space_group": "C2/m", "property": "orbital make-up of the electronic states", "method": {"name": "r²SCAN, with Löwdin's projections of the states", "program": "our DFT code", "known_error": "In our tests on 61 crystals, our DFT code and VASP agreed within 0.05 eV on a centre and 1 point on a share nine times in ten, but another choice of orbitals often changes a share by 10 to 60% of itself, and typically moves a centre by 0.1 eV, or by 0.3 for an early metal's d and 0.7 for a metal's p."}, "notes": ["Our DFT code projects the states on free atoms' orbitals, made orthogonal by Löwdin's method, and our own script averages over energy, so counts and shares are approximate.", "A shell's centre is the mean energy of the middle 80% of its filled states, over all its element's atoms, and its marks are the means around their 10% and 90% points. Its count includes its share of the bonds, so a formally empty shell has one too.", "Energies are from the Fermi level, and states are counted down to −17 eV. A shell may have gaps between its marks, so its centre is a mean and needn't be a level. Weight in a distant band can pull a mark far out, and the centre too.", "Densities of states are of both spins, and are converged to about 5%, except beside narrow peaks and in dips. Those at the Fermi level are averaged over about 0.1 eV, so beside a steep edge they take in its tail.", "The rest of the states lies in shells that aren't named, such as most elements' outer s, or in no orbital, as between the atoms. Most metals' empty p shells aren't projected on, so their neighbours' counts and shares take in part of that weight.", "The d shell of Sc is wide enough to take in part of the neighbours' states, so its weight in the filled states and at the Fermi level can be too high.", "These states are calculated without spin–orbit coupling, which would split Se 4p."], "values": {"filled_shells": {"Sc 3d": {"electrons_per_atom": 1.8, "centre_eV": null, "lower_mark_eV": null, "upper_mark_eV": -0.6}, "C 2p": {"electrons_per_atom": 3.5, "centre_eV": -2.48, "lower_mark_eV": -3.7, "upper_mark_eV": -2.0}, "Se 4p": {"electrons_per_atom": 4.7, "centre_eV": -4.93, "lower_mark_eV": -6.4, "upper_mark_eV": -3.3}, "S 3p": {"electrons_per_atom": 4.8, "centre_eV": -4.79, "lower_mark_eV": -6.3, "upper_mark_eV": -3.1}}, "states_at_the_fermi_level_per_eV_per_atom": 0.33, "mean_states_per_eV_per_atom_in_ranges_from_the_fermi_level": {"−1.5 to 0 eV": 0.11, "−0.3 to 0 eV": 0.27, "0 to 0.3 eV": 0.31, "0 to 1.5 eV": 0.47}, "shares_at_the_fermi_level_percent": {"Sc 3d": 88, "S 3p": 3, "C 2p": 2, "Se 4p": 2, "the rest": 5}, "states_at_the_fermi_level_per_eV_per_atom_of_its_element": {"Sc 3d": 0.57, "C 2p": 0.049, "Se 4p": 0.067, "S 3p": 0.045}}, "structure": {"cell": {"a": 15.716, "b": 3.545, "c": 7.328, "beta": 103.39}, "sites": [["Sc", "4i", 0.1748, 0, 0.1305], ["Sc", "4i", 0.178, 0, 0.5637], ["Sc", "4i", 0.4781, 0, 0.7255], ["C", "4i", 0.3303, 0, 0.6615], ["Se", "2a", 0, 0, 0], ["S", "2c", 0, 0, 0.5], ["S", "4i", 0.3383, 0, 0.165]], "relaxed_in": "r²SCAN", "starting_structure": "a calculated one from the Alexandria database"}, "ground_state": {"method": "r²SCAN", "program": "our DFT code", "energy_above_hull_meV_per_atom": 25, "magnetic_order": "none"}, "notes_on_the_results": {"notes": ["Part of Sc 3d lies far down, among the s bands, which pull its lower mark down to −9.3 eV, and can pull its centre too, which comes out at −3.48 eV, so neither is given as a value.", "Within 1.5 eV of the Fermi level the density of states, per eV and atom and averaged over about 0.1 eV, is highest (0.83) at the upper end of that range. Within 1.5 eV of the Fermi level it is lowest (0.007) at −1.35 eV."]}, "run_times": {"this_property": ["Our DFT code, r²SCAN single point with density of states (12 atoms, 500 k-points, 3,249-point k-mesh for the density of states): 66 s on 16 vCPUs (AMD EPYC)."]}}